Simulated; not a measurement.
{"formula": "CaAgZn10", "space_group": "Pmmm", "property": "relaxed structure and formation energy", "method": {"name": "r²SCAN", "program": "dft", "known_error": "On alloys and other crystals with few anions or none in our tests, it missed measured formation enthalpies by 0.05 eV per atom and volumes by 1.5% on average. Its competing phases and elements may have used any of our builds. Put on one zero, their energies agreed within 0.13 meV per atom in nine of ten, but about one magnetic run in fifty ended in another state."}, "notes": ["A learned potential took the relaxation's first steps, and DFT finished it. No distortion of lower symmetry was looked for, except any that an order of spins or orbitals brings, so the crystal may be unstable against one.", "The hull is built from a list of measured and predicted phases of these elements, in the same method. Most of those were relaxed by a learned potential and then loosely by DFT, which in a few left the potential's cell as it was.", "In our tests the cohesive energies of 22 transition metals missed by 0.4 eV per atom on average, and a compound carries its elements' errors in proportion.", "The states at the Fermi level are averaged over about 0.1 eV.", "A label such as Zn1 counts that element's sites, in the structure's order.", "The formation energy is relative to fcc Ca, fcc Ag and hcp Zn.", "Our list of phases has no other structure of this formula, so none was compared."], "structure": {"cell": {"a": 4.248, "b": 5.137, "c": 9.002}, "sites": [["Ca", "1a", 0, 0, 0], ["Ag", "1g", 0, 0.5, 0.5], ["Zn", "1d", 0.5, 0, 0.5], ["Zn", "1f", 0.5, 0.5, 0], ["Zn", "2q", 0, 0, 0.346], ["Zn", "2r", 0, 0.5, 0.1918], ["Zn", "4v", 0.5, 0.2443, 0.245]], "relaxed_in": "r²SCAN", "before_relaxation": {"source": "a calculated one from the Alexandria database", "space_group": "Pmmm", "cell": {"a": 4.369, "b": 5.112, "c": 9.21}, "sites": [["Ca", "1a", 0, 0, 0], ["Ag", "1g", 0, 0.5, 0.5], ["Zn", "1d", 0.5, 0, 0.5], ["Zn", "1f", 0.5, 0.5, 0], ["Zn", "2q", 0, 0, 0.3468], ["Zn", "2r", 0, 0.5, 0.1947], ["Zn", "4v", 0.5, 0.2437, 0.2433]]}}, "values": {"formation_energy_eV_per_atom": -0.093, "energy_above_hull_meV_per_atom": 105, "cohesive_energy_eV_per_atom": 1.73, "band_gap_eV": 0.0, "states_at_fermi_level_per_eV_per_atom": 0.31, "unenhanced_sommerfeld_coefficient_mJ_per_K2_per_mol_of_atoms": 0.73, "density_g_per_cm3": 6.78, "volume_Å3_per_atom": 16.37, "magnetic_order": "none", "dimensions_of_bonding": 3, "is_polar": false, "nearest_neighbours_Å": {"Zn–Zn": 2.51, "Ag–Zn": 2.77, "Ca–Zn": 3.09}, "neighbours": {"Ca": "18 Zn at 3.09 to 3.33 Å", "Ag": "18 Zn (6 at 2.77 to 2.92 and 12 at 3.33 to 3.39 Å)", "Zn1": "8 Zn (4 at 2.54 and 4 at 2.62 Å) and 4 Ag at 3.33 Å [distorted icosahedron]", "Zn2": "8 Zn (4 at 2.57 and 4 at 2.74 Å) and 4 Ca at 3.33 Å", "Zn3": "9 Zn at 2.54 to 2.92 Å, 2 Ag at 2.92 Å and 1 Ca at 3.11 Å", "Zn4": "8 Zn (4 at 2.54, 2 at 2.74 and 2 at 2.92 Å), 1 Ag at 2.77 Å and 2 Ca at 3.09 Å", "Zn5": "8 Zn at 2.51 to 2.63 Å, 2 Ca at 3.31 Å and 2 Ag at 3.39 Å [distorted icosahedron]"}, "lowest_mixture_of_other_formulas": [{"formula": "Ca4Zn51", "space_group": "R-3", "share_of_atoms": 0.721, "formation_energy_eV_per_atom": -0.196, "structure_is_from": "the Materials Project"}, {"formula": "CaAgZn5", "space_group": "Pnma", "share_of_atoms": 0.143, "formation_energy_eV_per_atom": -0.245, "structure_is_by_analogy": true}, {"formula": "CaAg6Zn6", "space_group": "Immm", "share_of_atoms": 0.136, "formation_energy_eV_per_atom": -0.157, "structure_is_from": "OQMD"}], "energy_above_that_mixture_meV_per_atom": 105}, "notes_on_the_results": {"notes": ["No lower state came from starting with parallel spins."]}, "run_times": {"relaxation_and_ground_state": ["The learned potential PET-MAD, first guess at the structure, which DFT may not use (12 atoms): 16 s on 4 vCPUs (AMD EPYC).", "r²SCAN single point, 5 runs (12 atoms): from 14 s (48 k-points, spin-polarised) to 27 s (448 k-points) on 4 vCPUs (Intel Xeon), summing to 1.8 min.", "r²SCAN relaxation, 2 runs (12 atoms, 5 steps): 13 s (180 k-points) and 23 s (448 k-points) on 16 vCPUs (Intel Xeon).", "r²SCAN single point with band energies (12 atoms, 252 k-points, bands at 210 k-points): 14 s on 16 vCPUs (Intel Xeon).", "Together these used 22 vCPU-minutes."]}}